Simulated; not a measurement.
{"formula": "HfGe2O6", "space_group": "C2/c", "property": "lattice thermal conductivity", "of": {"temperature_K": 300}, "method": {"name": "the phonons' Boltzmann equation by relaxation times, with three-phonon and isotope scattering, and wave-like tunnelling between branches, on forces from r²SCAN", "program": "The DFT code and phono3py 4.13, with our own scripts for the force constants", "known_error": "In our tests near 300 K, some in PBEsol, crystals that were too anharmonic for this method or had imaginary modes came out at 0.3 to 4 times the measured value."}, "notes": ["The crystal is taken as perfectly ordered, and any mixing of its elements on one kind of site, as in a solid solution, would usually lower the conductivity, and greatly if their masses differ widely.", "An element's sites are numbered in the order in which the structure lists them.", "Wavevectors q are in the reciprocal axes of the conventional cell.", "The values leave out spin–orbit coupling.", "The remaining notes are on the crystal's structure and ground state.", "The gap in r²SCAN is typically 20 to 30% too narrow, by our tests."], "caution": "Some of these results are doubtful; see the notes after them.", "values": {"conductivity_W_per_m_K": null}, "structure": {"cell": {"a": 10.187, "b": 9.296, "c": 5.649, "beta": 109.46}, "sites": [["Hf", "4e", 0, 0.107, 0.25], ["Ge", "8f", 0.2012, 0.417, 0.2505], ["O", "8f", 0.1147, 0.0627, 0.6298], ["O", "8f", 0.134, 0.4913, 0.953], ["O", "8f", 0.1456, 0.2405, 0.2303]], "relaxed_in": "r²SCAN", "starting_structure": "a calculated one from the Alexandria database"}, "ground_state": {"method": "r²SCAN", "program": "dft", "energy_above_hull_meV_per_atom": 63, "magnetic_order": "none"}, "notes_on_the_results": {"notes": ["The conductivity isn't settled, since the fitted force constants give imaginary phonons, among them one of 8i cm⁻¹ at the zone-boundary point q = (1, 0, 0) (in the Brillouin zone of C2/c), with 57% of its kinetic energy on O (47% on O2), 26% on Hf and 18% on Ge, which may be the fit's error or a real instability.", "With the imaginary modes simply left out, phono3py gives 3.4 W/(m K) at 300 K, as a mean over directions, with principal values from 2.5 to 4.9. That is by relaxation times and tunnelling, and without four-phonon scattering. It may be far off, and counts as no value. In our test in DFT, five real crystals with modes of up to 110i cm⁻¹ came out at 0.3 to 1.9 times their measured conductivities.", "In its harmonic spectrum, by frozen waves, a mode at Γ or on the zone's boundary is too soft, beside the calculation's noise, to be sure of its frequency or that it's real."]}, "run_times": {"this_property": ["Drawing of randomly displaced supercells: 2 s on 4 vCPUs (AMD EPYC).", "r²SCAN single point, 20 runs: from 14 s (54 atoms, 4 k-points) to 44 s (90 atoms, 2 k-points) on 4 vCPUs (AMD EPYC), summing to 9.3 min.", "r²SCAN single point, 62 runs: from 8 s (72 atoms, 4 k-points) to 34 s (72 atoms, 2×2×2 k-mesh) on 16 vCPUs, summing to 16 min.", "r²SCAN DFPT permittivity and Born charges with their ground state (18 atoms, 36 k-points, further k-points of its own for the field's response): 19 s on 16 vCPUs (AMD EPYC).", "phono3py, harmonic phonons, after a fit of force constants to given forces (18 atoms, 350 q-points): 2.0 min on 16 vCPUs (AMD EPYC).", "phono3py, phonon Boltzmann transport by relaxation times with three-phonon scattering, after a fit of force constants to given forces (18 atoms, 350 q-points): 3.5 min on 16 vCPUs (AMD EPYC).", "Together these used 6.5 vCPU-hours."]}}